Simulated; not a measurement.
{"subject": "Segregation of Ru in place of Al to the Σ5 (310)[001] symmetric tilt boundary of Al3Sc (L12)", "series": ["Guests in place of Al at the Σ5 (310)[001] symmetric tilt boundary of Al3Sc (L12), in which the guest changes", "Ru in place of Al at the grain boundaries of Al3Sc (L12), in which the boundary changes"], "method": "Plane-wave PAW r²SCAN, at a cutoff of 450 eV, with no spin–orbit coupling, zero-point energy or entropy. The periodic cell has 176 sites and one guest for every 1.06 nm² of the boundary, 8.2 Å from its images. Its size is fixed, and its second boundary, whose atoms are held, is 14.6 Å away. The learned potential PET-MAD proposed forms at the boundary from 97 starts. r²SCAN relaxed 7 of those forms, mostly the likeliest to be lowest. The perfect crystal, in a cell of 108 sites, was searched likewise. Throughout, the perfect crystal included, the guest replaces one Al atom. It may prefer another sort of site, which isn't compared here. A guest beside a vacancy wasn't tried, and a large one may lie lower there. Relaxations ran to 0.015 eV/Å, looser than the program's default, on 4 k-points with a Gaussian smearing of 0.25 eV. Each energy is a single point on 19 k-points, at a smearing of 0.15 eV, with a search for lower electronic states, extrapolated to no smearing. In those the program solves a few k-points and interpolates to the rest, which isn't its default, and the search's trials take a coarser mesh. The other cells' meshes are about as dense. The other methods are such single points on r²SCAN's lowest structures, scaled to their own volume of Al3Sc: PBEsol (360 eV, lengths × 0.9961) and RPBE (360 eV, lengths × 1.0128). Neighbours are an element's atoms up to 1.25 times as far as its nearest. A Bader charge is left out where the program warned that the basins are ill-defined. A segregation energy is a form's energy less that of the guest's lowest form in the perfect crystal, so a negative one means that the boundary binds it. Whether the guest would dissolve or precipitate isn't tested.", "known_errors": "In our tests on 6 cases in conducting compounds, twice the area moved the lowest segregation energy by 0.03 eV on average (3% of the mean size, and at most 0.05 eV), and the change in the work of separation by 0.02 eV on average (2% of the mean size, and at most 0.03 eV). Harder searches on other potentials found a form over 0.05 eV lower, in the bulk or at the boundary, in 1 of 20 random cases, and on the faces in 1 of 20. The wider cells were of NiAl, RuAl and TiN, the searches were in those, ZrN and TaN, and neither had a silicide or an antisite.", "lab_check": "Too few measurements could be compared to pass or fail our segregation energies in conducting compounds. Against the only one, a loosely measured free energy in NiAl, r²SCAN bound the guest too strongly, by 438% of the measured size.", "clean_boundary": {"method": "r²SCAN", "crystal": "L12", "sigma": 5, "disorientation_deg": 36.87, "energy_J_m2": 0.948, "excess_volume_A": 0.36, "work_of_separation_J_m2": 2.34, "roomiest_hole_radius_A": 2.33, "roomiest_hole_radius_in_the_bulk_A": 2.04, "repeat_in_coincidence_cells": 1, "found_by": "A search of 14,203 trials on interatomic potentials, ranked by the learned PET-MAD, varied the grains' slide, the boundary's number of atoms and its repeat, at the crystal's composition. r²SCAN relaxed the lowest candidates, and this is the lowest of those that ended soundly, or the simplest that ties with it."}, "in_the_perfect_crystal": [{"form": "in place of Al", "r²SCAN": {"site_without_the_guest": {"neighbours": "4 Sc at a mean 2.89 Å and 8 Al at a mean 2.89 Å", "Voronoi_volume_A3": 17.1}, "guest_to_neighbours_A": {"Al": [2.76, 2.76, 2.76, 2.76, 2.76, 2.76, 2.76, 2.76], "Sc": [2.93, 2.93, 2.93, 2.93]}, "guest_Voronoi_volume_A3": 15.7, "largest_move_of_the_host_A": 0.13, "guest_Bader_charge_e": -2.48}}], "at_the_boundary": [{"form": "in place of Al, 0.9 Å from the plane", "such_places_per_nm2": 1.89, "r²SCAN": {"site_without_the_guest": {"neighbours": "8 Al at a mean 2.74 Å and 2 Sc at a mean 3.01 Å", "Voronoi_volume_A3": 16.8}, "guest_to_neighbours_A": {"Al": [2.45, 2.55, 2.55, 2.62, 2.63, 2.64, 2.68, 2.72], "Sc": [3.21, 3.21, 3.65, 3.8]}, "guest_Voronoi_volume_A3": 15.2, "largest_move_of_the_host_A": 0.21, "segregation_energy_eV": -1.64}}, {"form": "in place of Al, 2.5 Å from the plane", "such_places_per_nm2": 1.89, "r²SCAN": {"site_without_the_guest": {"neighbours": "9 Al at a mean 2.86 Å and 3 Sc at a mean 3.00 Å", "Voronoi_volume_A3": 17.0}, "guest_to_neighbours_A": {"Al": [2.53, 2.53, 2.66, 2.73, 2.73, 2.78, 2.78, 2.85, 2.86], "Sc": [3.04, 3.04, 3.1]}, "guest_Voronoi_volume_A3": 15.3, "largest_move_of_the_host_A": 0.17, "segregation_energy_eV": -1.09}}, {"form": "in place of Al, 0.4 Å from the plane", "such_places_per_nm2": 1.89, "r²SCAN": {"site_without_the_guest": {"neighbours": "6 Al at a mean 2.77 Å and 4 Sc at a mean 2.91 Å", "Voronoi_volume_A3": 16.7}, "guest_to_neighbours_A": {"Al": [2.49, 2.49, 2.54, 2.54, 2.76, 2.94], "Sc": [2.83, 2.83, 2.99, 3.0]}, "guest_Voronoi_volume_A3": 15.3, "largest_move_of_the_host_A": 0.18, "segregation_energy_eV": -0.61}}, {"form": "in place of Al, 1.2 Å from the plane", "such_places_per_nm2": 1.89, "r²SCAN": {"site_without_the_guest": {"neighbours": "8 Al at a mean 2.86 Å and 3 Sc at a mean 3.01 Å", "Voronoi_volume_A3": 18.1}, "guest_to_neighbours_A": {"Al": [2.58, 2.58, 2.61, 2.69, 2.69, 2.72, 2.72, 2.83], "Sc": [3.05, 3.05, 3.51]}, "guest_Voronoi_volume_A3": 16.3, "largest_move_of_the_host_A": 0.17, "guest_Bader_charge_e": -3.43, "segregation_energy_eV": -0.57}}, {"form": "in place of Al, 0.6 Å from the plane (the tightest site)", "such_places_per_nm2": 1.89, "r²SCAN": {"site_without_the_guest": {"neighbours": "7 Al at a mean 2.74 Å and 3 Sc at a mean 2.90 Å", "Voronoi_volume_A3": 16.5}, "guest_to_neighbours_A": {"Al": [2.52, 2.57, 2.57, 2.64, 2.65, 2.65, 2.66], "Sc": [2.84, 2.95, 2.96]}, "guest_Voronoi_volume_A3": 14.9, "largest_move_of_the_host_A": 0.21, "guest_Bader_charge_e": -3.73, "segregation_energy_eV": -0.52}}, {"form": "in place of Al, 1.9 Å from the plane", "such_places_per_nm2": 1.89, "r²SCAN": {"site_without_the_guest": {"neighbours": "8 Al at a mean 2.83 Å and 4 Sc at a mean 3.05 Å", "Voronoi_volume_A3": 17.2}, "guest_to_neighbours_A": {"Al": [2.55, 2.58, 2.66, 2.66, 2.78, 2.78, 2.81, 2.81], "Sc": [2.89, 2.99, 3.19, 3.19]}, "guest_Voronoi_volume_A3": 15.5, "largest_move_of_the_host_A": 0.19, "segregation_energy_eV": -0.43}}, {"form": "in place of Al, 0.7 Å from the plane (the roomiest site)", "such_places_per_nm2": 1.89, "r²SCAN": {"site_without_the_guest": {"neighbours": "6 Al at a mean 2.78 Å and 4 Sc at a mean 3.04 Å", "Voronoi_volume_A3": 18.7}, "guest_to_neighbours_A": {"Al": [2.44, 2.55, 2.63, 2.63, 2.66, 2.66], "Sc": [2.76, 2.97, 3.34, 3.34]}, "guest_Voronoi_volume_A3": 16.5, "largest_move_of_the_host_A": 0.19, "guest_Bader_charge_e": -3.55, "segregation_energy_eV": -0.01}}], "lowest_form": {"segregation_energy_eV": {"r²SCAN": -1.64, "PBEsol": -1.51, "RPBE": -1.41}, "agreement": "The methods agree on the sign. In r²SCAN, PBEsol and RPBE the boundary binds the guest. They span 0.23 eV, or 14% of the largest."}, "cohesion": {"method": "The cell is parted at the weakest cut that was found for the clean boundary (others may be as weak) by 13 Å of vacuum, with a dipole correction, and relaxed. The change in the work of separation is the guest's energy on the faces less that in its lowest form at the boundary (Rice and Wang's measure), so a positive one strengthens it and a negative one embrittles it. This is ideal brittle parting, with no plasticity, and it matters only as far as the guest gathers there. r²SCAN relaxed 3 of the potential's forms on the faces.", "lab_check": "Too few measurements could be compared to pass or fail our changes to cohesion in conducting compounds. r²SCAN had the right sign for 0 of 2 guests that mechanical tests find to strengthen NiAl's boundaries, or for 2 of 2 with the guest left where the cut finds it. No other compound was checked.", "with_the_guest_in_its_lowest_form_on_or_just_under_either_face": {"form": "in place of Al, 1.7 Å beneath the outermost plane of a face that ends in Al and Sc, though open to the vacuum", "r²SCAN": {"site_without_the_guest": {"neighbours": "6 Al at a mean 2.77 Å and 2 Sc at a mean 2.91 Å"}, "guest_off_that_site_A": 0.65, "guest_to_neighbours_A": {"Al": [2.45, 2.47, 2.51, 2.51, 2.58, 2.58], "Sc": [2.75, 2.75]}, "largest_move_of_the_host_A": 0.3, "guest_Bader_charge_e": -4.4, "change_in_work_function_eV": -0.01, "segregation_energy_eV": -0.76}, "change_in_work_of_separation_eV_per_guest": {"r²SCAN": 0.88, "PBEsol": 0.83, "RPBE": 0.78}, "at_this_coverage": {"r²SCAN": {"J_m2": 0.13, "percent_of_the_clean_work": 5.7}}, "agreement": "The methods agree on the sign. In r²SCAN, PBEsol and RPBE it raises the work of separation of the boundary. They span 0.10 eV, or 11% of the largest."}, "with_the_guest_left_where_that_cut_finds_it": "the same form"}, "structure": {"about": "The lowest form at the boundary, relaxed in r²SCAN, in Å, from the guest outwards. The boundary is normal to z.", "cell": [[8.173, 0.0, 0.0], [4.087, 12.923, 0.0], [0.0, 0.0, 29.149]], "atoms": "Ru 0.00 0.00 0.00; Al 0.00 1.18 2.15; Al -2.03 -0.80 1.33; Al 2.03 -0.80 1.33; Al 0.00 -2.54 0.65; Al -2.01 1.70 0.08; Al 2.01 1.70 0.08; Al 0.00 2.16 -1.59; Al 0.00 -0.23 -2.71; Sc -2.05 -1.92 -1.55; Sc 2.05 -1.92 -1.55; Sc 0.00 -1.42 3.36; Sc 0.00 3.72 0.80; Al -4.09 -0.13 -0.26; Al -2.04 1.60 -3.38; Al 2.04 1.60 -3.38; Al 0.00 -4.08 -1.50; Al 2.05 0.52 4.02; Al -2.05 0.52 4.02; Al -2.05 3.10 2.71; Al 2.05 3.10 2.71; Al -2.04 -3.32 2.66; Al 2.04 -3.32 2.66; Al 4.09 1.16 2.11; Al 0.00 -2.80 -3.91; Al -4.09 -2.62 0.71; Al 4.09 2.22 -1.66; Al 2.05 -4.58 0.07; Al -2.04 -4.58 0.07; Al -4.09 -0.22 -2.91; Sc 2.04 4.26 -1.89; Sc -2.04 4.26 -1.90; Sc 2.03 -0.92 -4.76; Sc 0.00 2.46 4.65; Sc -2.03 -0.92 -4.77; Al 0.00 3.54 -4.03; Al 0.00 1.02 -5.34; Sc -4.09 -1.42 3.38; Sc 4.09 3.71 0.79; Sc 0.00 -5.25 2.06; Al -4.09 -4.06 -1.51; Al 0.00 -0.13 5.97; Al -2.04 -2.06 5.32; Al 2.04 -2.06 5.32; Al 0.00 5.06 3.34; Al 0.00 -3.99 4.66; Al 2.05 5.68 1.29; Al -2.05 5.68 1.29; Sc -2.05 -4.86 -3.33; Sc 2.05 -4.86 -3.33; Al 0.00 6.31 -0.48; Al -4.09 -2.82 -3.94; Sc 4.09 2.47 4.66; Al 4.09 3.55 -4.04; Al 0.00 6.07 -3.01; Al 0.00 -1.58 -6.64; Al 4.09 1.02 -5.38; Sc -4.09 -5.27 2.07; Sc -2.04 2.94 -6.02; Sc 2.04 2.94 -6.02; Al -2.04 1.81 6.59; Al 2.04 1.81 6.59; Al -2.04 4.41 5.29; Al 2.04 4.41 5.29; Al 2.04 -3.51 -5.95; Al -2.04 -3.51 -5.95; Al -4.09 -0.13 5.96; Al 4.09 5.06 3.33; Al -4.09 -3.98 4.66; Al 2.04 -5.92 3.99; Al -2.04 -5.93 3.99; Al -2.04 5.48 -4.68; Al 2.04 5.48 -4.69; Al 4.09 6.30 -0.48; Al 0.00 -5.41 -5.33; Al 2.04 0.37 -7.32; Al -2.04 0.37 -7.32; Sc 0.00 -2.71 7.28; Al 4.09 6.07 -3.01; Al -4.09 -1.58 -6.64; Al 0.00 3.76 7.22; Al -2.04 -0.77 7.92; Al 2.04 -0.77 7.93; Al 0.00 4.89 -6.63; Al 0.00 2.31 -7.96; Al -2.04 -4.64 6.60; Al 2.04 -4.64 6.60; Sc 0.00 1.18 8.54; Al -4.09 -5.41 -5.34; Sc 0.00 6.36 5.95; Sc -4.09 -2.71 7.28; Al 0.00 -4.15 -7.95; Sc -2.04 -2.21 -8.59; Sc 2.04 -2.21 -8.59; Al 4.09 3.76 7.23; Al 4.09 4.89 -6.63; Al 4.09 2.32 -7.96; Al 0.00 -0.27 -9.26; Sc 4.09 1.18 8.53; Sc 4.09 6.35 5.95; Sc -2.04 -6.08 -7.28; Sc 2.04 -6.08 -7.28; Al -2.04 4.26 -8.59; Al 2.04 4.26 -8.59; Al -4.09 -4.15 -7.95; Al -2.04 3.10 9.16; Al 2.05 3.10 9.16; Al -2.04 5.71 7.90; Al 2.04 5.71 7.90; Al 0.00 -1.37 9.88; Al -2.04 -3.39 9.22; Al 2.05 -3.39 9.22; Al 0.00 -5.28 8.60; Al -4.09 -0.27 -9.26; Sc -2.04 1.68 -9.91; Sc 2.04 1.68 -9.91; Al -2.04 0.55 10.51; Al 2.04 0.55 10.51; Al -4.09 -1.37 9.87; Al -4.09 -5.28 8.60; Al 0.00 -2.85 -10.55; Sc 0.00 5.04 9.77; Al 0.00 6.21 -9.23; Al 0.00 3.62 -10.54; Al -2.04 -4.78 -9.89; Al 2.04 -4.78 -9.89; Al -2.04 -0.91 -11.21; Al 2.04 -0.91 -11.21; Al 0.00 2.52 11.18; Al -4.09 -2.85 -10.55; Sc 4.09 5.04 9.77; Al 4.09 6.21 -9.23; Al 4.09 3.62 -10.54; Al 0.00 1.05 -11.85; Al -2.04 -1.97 11.56; Al 2.04 -1.97 11.56; Sc 0.00 -3.95 11.23; Al 4.09 2.51 11.18; Al -2.04 -5.99 10.63; Al 2.04 -5.99 10.63; Al 4.09 1.05 -11.85; Sc -4.09 -3.96 11.23; Al -2.04 4.32 11.66; Al 2.04 4.32 11.66; Sc -2.04 5.58 -11.16; Sc 2.04 5.58 -11.16; Sc 0.00 -0.16 12.67; Al -2.04 2.98 -12.45; Al 2.05 2.98 -12.45; Al 0.00 -5.43 -11.85; Sc -2.04 -3.50 -12.49; Sc 2.04 -3.50 -12.49; Al -2.04 1.88 12.90; Al 2.04 1.88 12.90; Sc -4.09 -0.16 12.67; Al 0.00 -1.55 -13.27; Al -4.09 -5.43 -11.85; Sc -2.04 0.41 -13.76; Sc 2.04 0.41 -13.76; Al -4.09 -1.55 -13.27; Al -2.04 -4.74 13.06; Al 2.04 -4.74 13.06; Al 0.00 4.98 -13.20; Sc 0.00 6.05 13.02; Al -2.04 -2.18 14.09; Al 2.04 -2.18 14.09; Al 0.00 2.35 -14.47; Al 4.09 4.98 -13.20; Sc 4.09 6.05 13.02; Al -2.04 4.25 14.30; Al 2.04 4.25 14.30; Al 0.00 -4.18 -14.50; Al 4.09 2.35 -14.47; Al -2.04 -6.14 -13.85; Al 2.04 -6.14 -13.85; Al -4.09 -4.18 -14.50"}, "run_times": ["relaxations with the learned potential PET-MAD, which propose the guest's sites, 3 runs (108 to 176 atoms): 114 to 474 s each on 16 vCPUs (AMD EPYC, Intel Xeon).", "r²SCAN relaxation, 16 runs (108 to 176 atoms): 72 to 1,110 s each on 8 vCPUs (AMD EPYC, AMD EPYC 9755, Intel Xeon).", "r²SCAN single point, with a search for lower electronic states, in the DFT code, 2 runs (108 atoms): 221 to 447 s each on 8 vCPUs (AMD EPYC).", "PBEsol stresses of the perfect crystal, for its lattice, in the DFT code (4 atoms): 5 s on 16 vCPUs (AMD EPYC).", "PBEsol single point, with a search for lower electronic states, in the DFT code, 2 runs (108 atoms): 75 to 125 s each on 8 vCPUs (AMD EPYC).", "RPBE stresses of the perfect crystal, for its lattice, in the DFT code (4 atoms): 5 s on 16 vCPUs (AMD EPYC).", "RPBE single point, with a search for lower electronic states, in the DFT code, 2 runs (108 atoms): 100 to 113 s each on 8 vCPUs (AMD EPYC).", "r²SCAN single point, with a search for lower electronic states, in the DFT code, 8 runs (176 atoms): 698 to 1,237 s each on 16 vCPUs (AMD EPYC, Intel Xeon).", "PBEsol single point, with a search for lower electronic states, in the DFT code, 2 runs (176 atoms): 284 to 294 s each on 16 vCPUs (AMD EPYC, Intel Xeon).", "RPBE single point, with a search for lower electronic states, in the DFT code, 2 runs (176 atoms): 262 to 307 s each on 16 vCPUs (AMD EPYC).", "r²SCAN single point, with a search for lower electronic states, in the DFT code, in which at least one calculation stopped for want of memory: 57 s on 16 vCPUs (Intel Xeon).", "r²SCAN single point, with a search for lower electronic states, in the DFT code (176 atoms): 478 s on 32 vCPUs (AMD EPYC).", "r²SCAN single point, with a search for lower electronic states, in the DFT code, 2 runs (176 atoms): 64 s each on one H100.", "PBEsol single point, with a search for lower electronic states, in the DFT code, 2 runs (176 atoms): 33 to 34 s each on one H100.", "RPBE single point, with a search for lower electronic states, in the DFT code, 2 runs (176 atoms): 31 to 32 s each on one H100."]}